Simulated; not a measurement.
{"formula": "La2Co4Ge3Sb", "space_group": "P4mm", "property": "orbital make-up of the electronic states", "method": {"name": "r²SCAN, with Löwdin's projections of the states", "program": "our DFT code", "known_error": "In our tests on 61 crystals, our DFT code and VASP agreed within 0.05 eV on a centre and 1 point on a share nine times in ten, but another choice of orbitals often changes a share by 10 to 60% of itself, and typically moves a centre by 0.1 eV, or by 0.3 for an early metal's d and 0.7 for a metal's p."}, "notes": ["Our DFT code projects the states on free atoms' orbitals, made orthogonal by Löwdin's method, and our own script averages over energy, so counts and shares are approximate.", "A shell's centre is the mean energy of the middle 80% of its filled states, over all its element's atoms, and its marks are the means around their 10% and 90% points. Its count includes its share of the bonds, so a formally empty shell has one too.", "Energies are from the Fermi level, and states are counted down to −12 eV, or −17 for La 5d, Ge 4s, Ge 4p, Sb 5s and Sb 5p. A shell may have gaps between its marks, so its centre is a mean and needn't be a level. Weight in a distant band can pull a mark far out, and the centre too.", "Densities of states are of both spins, and are converged to about 5%, except beside narrow peaks and in dips. Those at the Fermi level are averaged over about 0.1 eV, so beside a steep edge they take in its tail.", "The rest of the states lies in shells that aren't named, such as most elements' outer s, or in no orbital, as between the atoms. Most metals' empty p shells aren't projected on, so their neighbours' counts and shares take in part of that weight.", "The d shell of La is wide enough to take in part of the neighbours' states, so its weight in the filled states and at the Fermi level can be too high.", "The f shell of La is empty in the free atom, so its count is mixed in from other states, and its weight in the filled states and at the Fermi level depends much on the projection.", "These states are calculated without spin–orbit coupling, which would split Sb 5p.", "The remaining notes are on the crystal's structure and ground state.", "r²SCAN puts the magnetic metals Cr, Fe and Co too low in energy beside many of their compounds, so one that has been made can seem unstable, most of all where that element is among its competing phases.", "r²SCAN can give a metal moments that are too large, or that the real one lacks, and can choose the wrong order."], "caution": "The crystal's structure or ground state is in some doubt; see the notes after the results.", "values": {"filled_shells": {"La 5d": {"electrons_per_atom": 2.3, "centre_eV": -2.67, "lower_mark_eV": null, "upper_mark_eV": -0.4}, "La 4f": {"electrons_per_atom": 0.2, "centre_eV": -1.82, "lower_mark_eV": -5.3, "upper_mark_eV": -0.2}, "Co 3d": {"electrons_per_atom": 7.9, "centre_eV": -1.97, "lower_mark_eV": -3.6, "upper_mark_eV": -0.6}, "Ge 4s": {"electrons_per_atom": 1.4, "centre_eV": -9.07, "lower_mark_eV": -10.3, "upper_mark_eV": -5.4}, "Ge 4p": {"electrons_per_atom": 3.0, "centre_eV": -3.24, "lower_mark_eV": -5.9, "upper_mark_eV": -1.2}, "Sb 5s": {"electrons_per_atom": 1.5, "centre_eV": -10.26, "lower_mark_eV": -11.1, "upper_mark_eV": -6.3}, "Sb 5p": {"electrons_per_atom": 3.5, "centre_eV": -3.75, "lower_mark_eV": -5.6, "upper_mark_eV": -1.4}}, "states_at_the_fermi_level_per_eV_per_atom": 0.52, "mean_states_per_eV_per_atom_in_ranges_from_the_fermi_level": {"−1.5 to 0 eV": 1.1, "−0.3 to 0 eV": 0.65, "0 to 0.3 eV": 0.49, "0 to 1.5 eV": 0.57}, "shares_at_the_fermi_level_percent": {"Co 3d": 54, "La 5d": 18, "Ge 4p": 12, "Sb 5p": 4, "La 4f": 3, "Ge 4s": 2, "the rest": 7}, "states_at_the_fermi_level_per_eV_per_atom_of_its_element": {"La 5d": 0.48, "La 4f": 0.08, "Co 3d": 0.7, "Ge 4s": 0.028, "Ge 4p": 0.2, "Sb 5s": 0.023, "Sb 5p": 0.2}}, "structure": {"cell": {"a": 4.194, "c": 10.334}, "sites": [["La", "1a", 0, 0, 0], ["La", "1b", 0.5, 0.5, 0.4836], ["Co", "2c", 0.5, 0, 0.2395], ["Co", "2c", 0.5, 0, 0.7208], ["Ge", "1a", 0, 0, 0.3487], ["Ge", "1a", 0, 0, 0.6141], ["Ge", "1b", 0.5, 0.5, 0.1358], ["Sb", "1b", 0.5, 0.5, 0.853]], "relaxed_in": "r²SCAN", "starting_structure": "a calculated one, made by putting other elements into a structure from the Materials Project or the Crystallography Open Database and relaxing it with the learned potential PET-OMat"}, "ground_state": {"method": "r²SCAN", "program": "our DFT code", "energy_above_hull_meV_per_atom": 74, "magnetic_order": "antiferromagnetic"}, "notes_on_the_results": {"notes": ["Part of La 5d lies far down, among the s bands, which pull its lower mark down to −8.2 eV, so that isn't given as a value.", "Within 1.5 eV of the Fermi level the density of states, per eV and atom and averaged over about 0.1 eV, is highest (1.76) at −1.40 eV. It stays above half of that from −1.93 to −0.53 eV, which reaches beyond those 1.5 eV. Within 1.5 eV of the Fermi level it is lowest (0.41) at +1.35 eV.", "The remaining notes are on the crystal's structure and ground state.", "In its magnetic order, a distortion strains the crystal by up to 1.3%, which is averaged out in the structure that is given."]}, "run_times": {"this_property": ["Our DFT code, r²SCAN single point with density of states (20 atoms, 144 k-points, 847-point k-mesh for the density of states, spin-polarised): 6.1 min on 16 vCPUs (AMD EPYC)."]}}